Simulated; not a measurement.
{"formula": "Bi2NiF8", "space_group": "C2/m", "property": "magnetic ground state among collinear orders", "method": {"name": "r²SCAN+U+rVV10 (U = 2.4 eV on Ni)", "program": "dft", "known_error": "On oxides and halides with a U in our tests, it told rightly whether a magnet has a net moment or is an antiferromagnet in 158 of 184, missed measured ordered moments by 0.3 μB on average, and gave an order to 10 of 11 that really have none. Its competing phases and elements may have used any of our builds. Put on one zero, their energies agreed within 0.13 meV per atom in nine of ten, but about one magnetic run in fifty ended in another state."}, "notes": ["The moments are spins alone, and a site's is that within a sphere whose radius is about 0.4 of its atom's shortest bond.", "The values with spin–orbit coupling rest on a further run, with no atom moved and the spins started along c. All the others leave it out.", "In our tests on five chlorides and bromides, the gap in r²SCAN with a U was up to 1.5 eV too narrow. We have tested no fluoride, whose gap may be several eV too narrow.", "With spin–orbit coupling a gap in r²SCAN+U+rVV10 is usually too narrow, so it needn't be nearer the real one than the gap without."], "caution": "Some of these results are doubtful; see the notes after them.", "structure": {"cell": {"a": 13.576, "b": 3.599, "c": 5.748, "beta": 80.25}, "sites": [["Bi", "4i", 0.3343, 0, 0.6919], ["Ni", "2a", 0, 0, 0], ["F", "4i", 0.0954, 0, 0.4974], ["F", "4i", 0.145, 0, 0.0153], ["F", "4i", 0.2865, 0, 0.3305], ["F", "4i", 0.4925, 0, 0.7924]], "relaxed_in": "r²SCAN+U+rVV10 (U = 2.4 eV on Ni)", "starting_structure": "a calculated one from the Alexandria database"}, "values": {"magnetic_order": "antiferromagnetic", "kind_of_order_is_decided_in_this_method": true, "net_moment_μB_per_formula_unit": 0.0, "site_moments_μB": {"Ni": [1.75, -1.75]}, "with_spin_orbit": {"sizes_of_spin_moments_μB": {"Ni": 1.75}}, "without_it_on_the_same_k_points": {"sizes_of_spin_moments_μB": {"Ni": 1.75}}, "list_of_orders": [{"order": "the ground state's order (spins opposed in all of the Ni–Ni pairs at 3.60 Å, none at 5.75 Å and half at 7.02 Å)", "energy_meV_per_magnetic_atom": -5.0}, {"order": "spins opposed in all of the Ni–Ni pairs at 3.60 Å, all at 5.75 Å and half at 7.02 Å", "energy_meV_per_magnetic_atom": -5.0}, {"order": "spins opposed in none of the Ni–Ni pairs at 3.60 Å, none at 5.75 Å and all at 7.02 Å", "energy_meV_per_magnetic_atom": -0.1}, {"order": "spins opposed in none of the Ni–Ni pairs at 3.60 Å, all at 5.75 Å and all at 7.02 Å", "energy_meV_per_magnetic_atom": -0.1}, {"order": "parallel spins", "energy_meV_per_magnetic_atom": 0}]}, "ground_state": {"method": "r²SCAN+U+rVV10", "program": "dft", "energy_above_hull_meV_per_atom": 113}, "notes_on_the_results": {"notes": ["By their coarse meshes of k-points, the list's energies can be several meV off.", "Spins are opposed in all of the Ni–Ni pairs at 3.60 Å. The spins form alternating (110) layers, 3.5 Å apart.", "This is the lowest state found from 11 collinear starts. The list's distances and energies, per Ni, are from rougher runs with fewer k-points, on the structure relaxed from parallel spins. With the two compared states relaxed and with the full k-points, this state lies 5.0 meV per Ni below parallel spins. The list leaves out further states, from 0.0 up."]}}